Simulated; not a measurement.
{"material": "amorphous SiO₂/largely crystalline HfO₂ with an oxide layer of 50% Ce and 50% Y", "family": "dipole layers between amorphous silica and largely crystalline hafnia", "design": {"dopant": "Y", "codopant": "Ce", "share": 50}, "added_cations_1e14_per_cm2": {"Ce": 3.63, "Y": 3.63}, "method": "Learned potentials made this structure. NEP89 quenched the two films, and PET-MAD relaxed them, and then, with every mass set to 25 u, melted the middle of the stack at 5000 K, held it at 3200 K for 4.5 ps, cooled it to 1400 K in 9 ps and then to 100 K, and relaxed it. r²SCAN at 500 eV (PAW, Γ point, dipole correction) then relaxed it for up to 12 steps, towards 0.12 eV/Å. Atoms tagged 0 stayed where the potentials put them, and those tagged 2 moved as one body. The undoped stacks' and crystalline oxides' values were calculated beforehand in the DFT code, with the same PAW files. A threshold shift is the vacuum step of a blank, which is the same stack with a layer of HfO₂, less this stack's.", "check_against_measurements": "This method missed its check: for six elements, differences between mean shifts were 0.32 V off, where 0.25 was allowed and predicting no change gives 0.44. That supports a large change's direction, and not its size. The other quantities are unchecked. No measured shift was compared for Ce. Measured with Y alone, in other stacks: −0.14 V for 0.1 nm of its oxide, and −0.22 V for 0.7 nm (Zheng et al., IEEE Transactions on Electron Devices, 2022).", "limits": "There is no silicon channel, gate metal or fixed charge, and the layer was put at the interface by hand. The potentials have no explicit long-range electrostatics. PET-MAD's energies favour large dipoles more than r²SCAN's do, so it probably exaggerates differences between layers. The slab's free faces can set its gap. The melt's height is fixed by an assumed volume for each oxide, which the added thickness mostly repeats.", "note": "This is one small glass. Its step scatters from glass to glass by 0.6 to 1.2 V, depending on the layer, so only the mean of many is a prediction. A state's shares are as the DFT code divides it among the atoms, and another division would give other shares.", "zero_of_the_shifts": "The blank only adds HfO₂ to HfO₂, which should shift nothing, yet its vacuum step lies 0.26 ± 0.05 V from that of the stack with no layer, for an unknown cause. So the zero of these shifts is unsure by about that much, and those from the blank were mostly more negative than the measured ones.", "threshold_shift_of_all_cells_V": {"mean": -0.413, "standard_error": 0.062, "cells": 125, "mean_from_the_stack_with_no_layer": -0.145}, "r2SCAN": {"vacuum_step_hafnia_less_silica_eV": -1.051, "slab_gap_eV": 1.265, "highest_filled_state_shares": {"O": 0.94, "Si": 0.0, "Hf": 0.04, "Ce": 0.02, "Y": 0.0}, "lowest_empty_state_shares": {"O": 0.03, "Si": 0.0, "Hf": 0.0, "Ce": 0.97, "Y": 0.0}, "threshold_shift_V": -0.639, "largest_force_left_eV_per_angstrom": 0.889, "dopants": {"Ce": {"effective_coordination_number": 5.49, "oxygen_bond_angstrom": 2.265, "share_of_its_oxygens_on_Si": 0.39, "share_of_its_oxygens_on_Hf": 0.61}, "Y": {"effective_coordination_number": 4.73, "oxygen_bond_angstrom": 2.213, "share_of_its_oxygens_on_Si": 0.61, "share_of_its_oxygens_on_Hf": 0.39}}, "Si_O_Si_bridges": 39, "oxygens_on_one_Si": 18, "O_O_bonds": 0}, "structure_from_the_learned_potentials": {"cell_angstrom": [10.5, 10.5, 29.0], "elements": "O O O O O O O O O Si O O Si Si O Si Si Si O O O O O O O Si O O O O O Si O O O O O O O O O O Si Si Si O Si O O O Si O O O Si Si O O Si Si Si O Si O Si Si O O Si O Si Si O Hf O O O O O O O Hf Hf O O O Hf Hf O Hf O O O Hf Hf O Hf O O O Hf O O O O O O Hf O O O O Hf O O Hf O Hf Hf O O O O Hf O Hf O O O O O Hf O Hf Hf O Hf Hf O Hf O Hf O O O Ce O O Ce O O O Ce O O Y O O Y O O Y Y O Ce O", "tags": "1001000100101011101011011101100011011110001100100000001011101111101100002221211212211121211222111111121212112122211111221221121112222212212221221111111111111111111111", "positions_angstrom": [[2.256, 2.003, 10.416], [7.977, 2.748, 6.754], [0.426, 9.484, 7.336], [1.041, 8.128, 10.374], [2.584, 2.646, 5.627], [4.185, 0.449, 6.088], [9.515, 9.741, 5.15], [1.717, 5.697, 9.818], [2.039, 4.202, 7.653], [7.746, 1.691, 7.95], [9.94, 9.607, 11.984], [6.371, 1.012, 7.493], [2.183, 0.757, 9.361], [0.568, 9.525, 5.71], [5.746, 3.366, 13.34], [5.344, 5.293, 9.636], [1.727, 6.81, 11.006], [9.56, 9.828, 8.124], [5.092, 1.228, 9.88], [1.297, 8.131, 5.213], [8.5, 6.219, 9.986], [3.28, 10.057, 9.623], [8.597, 4.931, 5.513], [8.714, 7.007, 12.56], [7.552, 1.906, 9.547], [1.905, 2.343, 11.97], [0.085, 3.268, 6.125], [9.763, 5.085, 13.897], [5.859, 6.707, 10.285], [8.351, 9.051, 7.369], [9.152, 0.88, 7.954], [5.559, 10.349, 6.746], [6.285, 9.786, 10.279], [0.771, 6.224, 12.166], [2.138, 6.81, 7.388], [0.738, 0.14, 9.772], [9.291, 9.164, 9.588], [3.233, 3.008, 12.611], [0.563, 3.277, 12.19], [9.245, 4.48, 8.097], [2.243, 1.184, 7.779], [7.773, 6.522, 7.464], [10.099, 6.538, 13.231], [1.501, 0.437, 14.398], [9.147, 3.828, 6.588], [1.614, 5.299, 5.33], [4.535, 4.05, 12.544], [8.038, 7.598, 5.127], [1.598, 0.23, 5.377], [6.657, 4.666, 8.724], [1.607, 3.85, 6.135], [4.051, 5.562, 8.646], [10.165, 6.702, 6.493], [6.602, 9.758, 5.606], [6.59, 1.021, 10.535], [1.216, 6.734, 6.053], [9.058, 2.716, 13.898], [4.482, 7.632, 18.04], [4.888, 10.13, 9.401], [2.69, 1.112, 6.21], [6.266, 9.256, 14.427], [3.157, 7.222, 11.542], [0.092, 9.373, 10.574], [2.7, 1.185, 15.292], [10.386, 3.613, 13.667], [8.066, 5.465, 8.644], [4.896, 4.399, 10.964], [7.194, 1.1, 11.976], [8.619, 6.443, 6.091], [5.19, 9.317, 7.978], [2.451, 5.576, 8.401], [8.099, 9.102, 5.757], [5.687, 3.933, 22.056], [4.218, 7.434, 23.443], [2.922, 2.187, 23.818], [4.377, 2.268, 19.451], [5.364, 9.183, 23.868], [7.109, 5.672, 20.24], [1.64, 7.452, 18.353], [8.217, 3.935, 21.866], [4.293, 5.526, 19.397], [6.804, 5.683, 22.346], [1.553, 2.186, 22.343], [6.616, 5.433, 15.877], [9.503, 5.841, 19.5], [7.031, 9.2, 20.231], [1.554, 9.185, 22.341], [1.403, 7.86, 15.75], [0.115, 2.183, 23.87], [3.339, 0.5, 19.729], [4.382, 9.257, 19.908], [2.923, 9.188, 23.816], [2.921, 5.69, 23.817], [4.217, 0.433, 23.446], [8.309, 3.936, 19.684], [7.085, 2.076, 20.035], [3.186, 3.918, 19.777], [2.13, 9.411, 16.895], [1.065, 3.34, 14.751], [9.859, 0.606, 18.112], [5.819, 9.132, 18.422], [2.967, 7.435, 21.858], [10.149, 8.573, 16.88], [5.362, 5.683, 23.868], [7.154, 1.875, 16.249], [8.172, 5.686, 23.822], [6.905, 3.866, 18.24], [3.806, 9.8, 15.841], [0.437, 3.936, 22.056], [5.986, 9.099, 16.08], [0.438, 7.436, 22.055], [0.116, 9.185, 23.868], [9.468, 7.435, 23.448], [9.746, 3.709, 18.106], [1.84, 0.685, 18.46], [6.025, 2.022, 17.904], [7.191, 7.579, 18.159], [0.746, 9.405, 18.418], [4.216, 3.933, 23.446], [8.218, 0.435, 21.864], [9.567, 9.069, 19.695], [8.174, 2.187, 23.823], [8.219, 7.434, 21.864], [0.512, 2.218, 18.738], [1.999, 3.669, 18.086], [6.805, 2.185, 22.348], [1.85, 2.286, 20.312], [3.481, 7.742, 15.434], [1.864, 5.603, 20.181], [2.967, 0.436, 21.86], [5.689, 0.435, 22.056], [9.47, 0.434, 23.447], [0.439, 0.435, 22.052], [1.552, 5.687, 22.342], [3.187, 7.419, 19.659], [5.364, 2.184, 23.873], [6.805, 9.185, 22.346], [8.466, 0.421, 19.788], [5.691, 7.434, 22.055], [9.467, 3.934, 23.45], [8.173, 9.188, 23.821], [8.306, 7.427, 19.804], [2.965, 3.935, 21.862], [0.114, 5.685, 23.871], [1.493, 5.818, 16.161], [3.012, 3.588, 15.488], [9.597, 2.179, 20.152], [4.604, 0.259, 17.719], [7.503, 7.736, 11.108], [1.877, 9.204, 20.194], [2.097, 9.429, 14.349], [6.272, 8.0, 13.366], [0.61, 5.528, 18.046], [4.825, 9.934, 14.054], [4.701, 3.295, 16.681], [9.009, 0.674, 13.051], [3.985, 5.211, 13.568], [7.24, 0.197, 18.164], [8.702, 10.313, 16.336], [7.709, 10.013, 14.367], [0.083, 7.583, 14.315], [7.166, 3.551, 14.878], [4.126, 7.403, 13.385], [1.486, 1.022, 12.845], [5.809, 5.774, 17.637], [10.445, 0.444, 14.921]]}, "structure_after_r2SCAN": {"cell_angstrom": [10.5, 10.5, 29.0], "elements": "O O O O O O O O O Si O O Si Si O Si Si Si O O O O O O O Si O O O O O Si O O O O O O O O O O Si Si Si O Si O O O Si O O O Si Si O O Si Si Si O Si O Si Si O O Si O Si Si O Hf O O O O O O O Hf Hf O O O Hf Hf O Hf O O O Hf Hf O Hf O O O Hf O O O O O O Hf O O O O Hf O O Hf O Hf Hf O O O O Hf O Hf O O O O O Hf O Hf Hf O Hf Hf O Hf O Hf O O O Ce O O Ce O O O Ce O O Y O O Y O O Y Y O Ce O", "tags": "1001000100101011101011011101100011011110001100100000001011101111101100002221211212211121211222111111121212112122211111221221121112222212212221221111111111111111111111", "positions_angstrom": [[2.339, 2.059, 10.307], [7.977, 2.748, 6.754], [0.426, 9.484, 7.336], [1.376, 8.137, 10.294], [2.584, 2.646, 5.627], [4.185, 0.449, 6.088], [9.515, 9.741, 5.15], [1.709, 5.645, 9.814], [2.039, 4.202, 7.653], [7.746, 1.691, 7.95], [10.063, 9.274, 11.921], [6.371, 1.012, 7.493], [2.245, 0.755, 9.345], [0.568, 9.525, 5.71], [6.258, 2.983, 12.612], [5.347, 5.267, 9.63], [1.806, 6.736, 11.01], [9.56, 9.828, 8.124], [5.219, 1.148, 10.08], [1.297, 8.131, 5.213], [8.578, 6.228, 9.951], [3.366, 10.089, 9.624], [8.597, 4.931, 5.513], [8.614, 6.749, 12.695], [7.581, 1.932, 9.544], [2.127, 2.336, 11.876], [0.085, 3.268, 6.125], [10.077, 5.055, 14.023], [5.901, 6.552, 10.528], [8.351, 9.051, 7.369], [9.152, 0.88, 7.954], [5.559, 10.349, 6.746], [6.46, 9.708, 10.13], [0.689, 6.33, 12.097], [2.138, 6.81, 7.388], [0.82, 0.134, 9.835], [9.453, 9.063, 9.549], [3.58, 2.61, 12.496], [1.081, 3.534, 12.215], [9.245, 4.48, 8.097], [2.243, 1.184, 7.779], [7.773, 6.522, 7.464], [10.094, 6.515, 13.253], [1.78, 0.303, 14.159], [9.147, 3.828, 6.588], [1.614, 5.299, 5.33], [4.854, 3.628, 12.287], [8.038, 7.598, 5.127], [1.598, 0.23, 5.377], [6.657, 4.666, 8.724], [1.607, 3.85, 6.135], [4.051, 5.562, 8.646], [10.165, 6.702, 6.493], [6.602, 9.758, 5.606], [6.786, 0.902, 10.549], [1.216, 6.734, 6.053], [9.478, 2.656, 13.626], [5.203, 7.323, 17.565], [4.982, 10.118, 9.432], [2.69, 1.112, 6.21], [6.597, 9.421, 14.107], [3.227, 6.885, 11.702], [0.283, 9.256, 10.514], [2.963, 1.052, 15.038], [10.77, 3.62, 13.655], [8.066, 5.465, 8.644], [4.831, 4.21, 10.783], [7.614, 0.728, 11.859], [8.619, 6.443, 6.091], [5.19, 9.317, 7.978], [2.451, 5.576, 8.401], [8.099, 9.102, 5.757], [6.295, 3.69, 21.495], [4.825, 7.19, 22.882], [3.529, 1.943, 23.257], [4.965, 1.979, 19.089], [5.972, 8.94, 23.308], [7.674, 5.492, 19.59], [2.468, 7.185, 17.96], [8.824, 3.691, 21.305], [4.934, 5.333, 19.133], [7.411, 5.44, 21.785], [2.16, 1.943, 21.782], [6.772, 5.275, 15.306], [10.098, 5.61, 19.101], [7.607, 8.967, 19.632], [2.162, 8.942, 21.78], [1.972, 7.632, 15.14], [0.723, 1.94, 23.309], [3.885, 0.251, 19.209], [4.986, 9.028, 19.356], [3.53, 8.945, 23.254], [3.528, 5.446, 23.256], [4.825, 0.19, 22.885], [8.945, 3.684, 19.148], [7.664, 1.852, 19.522], [3.783, 3.669, 19.135], [2.509, 9.086, 16.347], [1.34, 3.204, 14.777], [10.405, 0.152, 17.57], [6.369, 8.971, 17.815], [3.575, 7.192, 21.297], [10.826, 7.712, 16.788], [5.97, 5.439, 23.307], [6.841, 1.998, 15.628], [8.779, 5.443, 23.261], [7.595, 3.595, 17.676], [4.184, 9.772, 15.354], [1.045, 3.692, 21.495], [6.218, 8.915, 15.63], [1.046, 7.192, 21.494], [0.723, 8.942, 23.308], [10.076, 7.191, 22.887], [10.333, 3.533, 17.634], [2.378, 0.366, 17.943], [6.465, 1.871, 17.51], [7.949, 7.566, 17.452], [1.36, 9.037, 18.06], [4.824, 3.689, 22.885], [8.825, 0.192, 21.303], [10.164, 8.824, 19.285], [8.781, 1.944, 23.262], [8.826, 7.19, 21.303], [1.043, 1.913, 18.123], [2.43, 3.451, 17.528], [7.412, 1.942, 21.787], [2.397, 2.068, 19.704], [3.971, 7.701, 14.727], [2.414, 5.271, 19.621], [3.574, 0.192, 21.299], [6.297, 0.192, 21.495], [10.077, 0.19, 22.886], [1.046, 0.192, 21.491], [2.16, 5.443, 21.781], [3.948, 7.149, 19.218], [5.971, 1.941, 23.312], [7.413, 8.941, 21.785], [8.996, 0.174, 19.194], [6.299, 7.191, 21.494], [10.075, 3.691, 22.889], [8.78, 8.944, 23.26], [8.894, 7.232, 19.231], [3.572, 3.692, 21.301], [0.722, 5.442, 23.31], [2.294, 5.632, 15.625], [3.377, 3.532, 15.379], [10.163, 1.879, 19.54], [5.03, 0.082, 17.251], [7.751, 7.793, 11.061], [2.499, 8.995, 19.716], [2.444, 9.368, 13.856], [6.486, 8.285, 12.942], [1.159, 5.437, 17.631], [5.344, 10.38, 13.832], [4.908, 3.563, 16.96], [9.436, 0.554, 12.974], [4.506, 4.693, 13.516], [7.744, 0.069, 17.533], [9.371, 9.256, 15.97], [8.127, 9.882, 14.246], [0.096, 7.658, 14.275], [7.477, 3.48, 14.311], [4.815, 6.808, 12.977], [1.477, 1.055, 12.684], [6.425, 5.485, 17.306], [10.788, 0.129, 14.766]]}, "run_times": ["melt and quench of 2 cells with the learned potential PET-MAD, 64 runs (166 atoms): 2,122 to 6,489 s each on 4 vCPUs (AMD EPYC, Intel Xeon).", "r²SCAN relaxation, 128 runs (166 atoms): 437 to 18,633 s each on 16 vCPUs (AMD EPYC, Intel Xeon).", "HSE06 single point, 4 runs (166 atoms): 492 to 839 s each on 16 vCPUs (AMD EPYC)."]}